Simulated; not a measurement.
{"formula": "VW2Mn5B2", "space_group": "P4/mbm", "property": "orbital make-up of the electronic states", "method": {"name": "r²SCAN, with Löwdin's projections of the states", "program": "our DFT code", "known_error": "In our tests on 61 crystals, our DFT code and VASP agreed within 0.05 eV on a centre and 1 point on a share nine times in ten, but another choice of orbitals often changes a share by 10 to 60% of itself, and typically moves a centre by 0.1 eV, or by 0.3 for an early metal's d and 0.7 for a metal's p."}, "notes": ["Our DFT code projects the states on free atoms' orbitals, made orthogonal by Löwdin's method, and our own script averages over energy, so counts and shares are approximate.", "A shell's centre is the mean energy of the middle 80% of its filled states, over all its element's atoms, and its marks are the means around their 10% and 90% points. Its count includes its share of the bonds, so a formally empty shell has one too.", "Energies are from the Fermi level, and states are counted down to −12 eV, or −17 for V 3d, W 5d and B 2p. A shell may have gaps between its marks, so its centre is a mean and needn't be a level. Weight in a distant band can pull a mark far out, and the centre too.", "Densities of states are of both spins, and are converged to about 5%, except beside narrow peaks and in dips. Those at the Fermi level are averaged over about 0.1 eV, so beside a steep edge they take in its tail.", "The rest of the states lies in shells that aren't named, such as most elements' outer s, or in no orbital, as between the atoms. Most metals' empty p shells aren't projected on, so their neighbours' counts and shares take in part of that weight.", "These states are calculated without spin–orbit coupling, which would split W 5d.", "The remaining notes are on the crystal's structure and ground state.", "r²SCAN can give a metal moments that are too large, or that the real one lacks, and can choose the wrong order."], "structure": {"cell": {"a": 8.599, "c": 2.905}, "sites": [["V", "2a", 0, 0, 0], ["W", "4g", 0.1763, 0.6763, 0], ["Mn", "2c", 0, 0.5, 0.5], ["Mn", "8j", 0.0675, 0.2143, 0.5], ["B", "4g", 0.3783, 0.8783, 0]], "relaxed_in": "r²SCAN", "starting_structure": "a calculated one from the Alexandria database"}, "values": {"filled_shells": {"V 3d": {"electrons_per_atom": 3.9, "centre_eV": -2.5, "lower_mark_eV": -4.2, "upper_mark_eV": -1.1}, "W 5d": {"electrons_per_atom": 4.9, "centre_eV": -3.35, "lower_mark_eV": -5.9, "upper_mark_eV": -1.2}, "Mn 3d": {"electrons_per_atom": 5.9, "centre_eV": -2.41, "lower_mark_eV": -4.9, "upper_mark_eV": -0.7}, "B 2p": {"electrons_per_atom": 2.7, "centre_eV": -4.54, "lower_mark_eV": -6.8, "upper_mark_eV": -2.0}}, "states_at_the_fermi_level_per_eV_per_atom": 0.48, "mean_states_per_eV_per_atom_in_ranges_from_the_fermi_level": {"−1.5 to 0 eV": 0.8, "−0.3 to 0 eV": 0.46, "0 to 0.3 eV": 0.56, "0 to 1.5 eV": 0.89}, "shares_at_the_fermi_level_percent": {"Mn 3d": 77, "W 5d": 13, "V 3d": 5, "B 2p": 1, "the rest": 4}, "states_at_the_fermi_level_per_eV_per_atom_of_its_element": {"V 3d": 0.25, "W 5d": 0.31, "Mn 3d": 0.73, "B 2p": 0.026}}, "ground_state": {"method": "r²SCAN", "program": "our DFT code", "energy_above_hull_meV_per_atom": 133, "magnetic_order": "ferrimagnetic"}, "notes_on_the_results": {"notes": ["Within 1.5 eV of the Fermi level the density of states, per eV and atom and averaged over about 0.1 eV, is highest (1.43) at +1.05 eV. Within 1.5 eV of the Fermi level it is lowest (0.45) at −0.10 eV."]}, "run_times": {"this_property": ["Our DFT code, r²SCAN single point with density of states (20 atoms, 192 k-points, 1,472-point k-mesh for the density of states, spin-polarised): 95 s on 16 vCPUs (Intel Xeon)."]}}